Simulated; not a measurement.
{"formula": "ScAu5", "space_group": "P-62m", "property": "Mössbauer parameters", "of": {"nucleus": "197Au"}, "method": {"name": "r²SCAN", "program": "dft", "known_error": "Those of linear gold(I) were 11 to 38% too small, and those of square-planar gold(III) up to 1.9 mm/s off, most of all where the measured one is near zero."}, "notes": ["Spin–orbit coupling is left out, which can move the gradients at and beside Au. In our tests it moved some heavy elements' by next to nothing, and Bi's in Bi₂Se₃ by over half.", "The line was fitted to shifts from −1.47 to +2.45 mm/s, so one outside that range may be further off."], "structure": {"cell": {"a": 5.037, "c": 4.881}, "sites": [["Sc", "1a", 0, 0, 0], ["Au", "2c", "1/3", "2/3", 0], ["Au", "3g", 0.3273, 0, 0.5]], "relaxed_in": "r²SCAN", "starting_structure": "a calculated one from the Alexandria database"}, "values": {"sites": {"Au1": {"isomer_shift_mm_per_s": null, "quadrupole_splitting_mm_per_s": -0.68, "Vzz_1e21_V_per_m2": -6.45, "asymmetry": 0, "Vzz_axis": "along c"}, "Au2": {"isomer_shift_mm_per_s": null, "quadrupole_splitting_mm_per_s": 1.08, "Vzz_1e21_V_per_m2": 10.1, "asymmetry": 0.24, "Vzz_axis": "along c"}}}, "ground_state": {"method": "r²SCAN", "program": "dft", "energy_above_hull_meV_per_atom": 71, "magnetic_order": "none"}, "notes_on_the_results": {"notes": ["The parameters are for atoms at rest. Velocities are for the γ ray of 77.3 keV. The splitting has the sign of eQVzz, for the ground level's tabulated quadrupole moment Q of +547 mb (Stone, IAEA, INDC(NDS)-0833, 2021). A site's number counts its element's sites in the structure's order.", "At Au1 the isomer shift comes out as +2.75 mm/s.", "At Au2 the isomer shift comes out as +0.39 mm/s.", "By Löwdin's projections in the DFT code, Au1's d orbitals hold 9.70 electrons, and dxy + dx²−y² − (dxz + dyz)/2 − dz² is −0.04, with z along the axis of Vzz; Au2's d orbitals hold 9.72 electrons, and dxy + dx²−y² − (dxz + dyz)/2 − dz² is +0.03, with z along the axis of Vzz. These counts move charge from anions to cations, so they compare only between sites with like neighbours, and to about 0.03 electron. A positive imbalance makes Vzz more positive, but uneven p orbitals, which aren't counted, often outweigh it.", "The isomer shift is against a source in Pt, from the density at the nucleus by a straight line that is fitted to the measured shifts of 12 sites. It misses those by nearly a fifth of their range, so the shift isn't given as a value.", "The remaining notes are on the crystal's structure and ground state.", "Another structure of this formula, one from Alexandria in space group C2/m, lies 7 meV per atom below the crystal."]}, "run_times": {"this_property": ["r²SCAN single point with electric field gradients (6 atoms, 4,352 k-points): 1.9 min on 4 vCPUs (Intel Xeon).", "r²SCAN single point with electric field gradients on a coarser k-mesh as a check (6 atoms, 13×13×13 k-mesh): 23 s on 4 vCPUs (Intel Xeon).", "r²SCAN single point (6 atoms, 10×10×10 k-mesh): 28 s on 4 vCPUs (Intel Xeon).", "Together these used 11 vCPU-minutes."]}}